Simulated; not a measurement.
{"formula": "ZrNi5Sb", "space_group": "P4/mmm", "property": "electric field gradients and quadrupole couplings", "method": {"name": "r²SCAN", "program": "our DFT code", "known_error": "In our tests on 74 crystals, 83 quadrupole couplings of various elements lay typically 10% from the measured ones, and within 25% four times in five, though small ones can be far off."}, "notes": ["The gradients are for atoms at rest. Vzz is the tensor's principal value of largest size. A coupling is the size of eQVzz/h, for the isotope's tabulated quadrupole moment Q (Stone, IAEA, INDC(NDS)-0833, 2021). A site's number counts its element's sites in the structure's order.", "Spin–orbit coupling is left out, which can move the gradients at and beside Sb. In our tests it moved some heavy elements' by next to nothing, and Bi's in Bi₂Se₃ by over half."], "caution": "Some of these results are doubtful; see the notes after them.", "structure": {"cell": {"a": 3.71, "c": 7.204}, "sites": [["Zr", "1a", 0, 0, 0], ["Ni", "1c", 0.5, 0.5, 0], ["Ni", "4i", 0, 0.5, 0.2572], ["Sb", "1d", 0.5, 0.5, 0.5]], "relaxed_in": "r²SCAN", "starting_structure": "a guess, made by putting other elements into a known structure and scaling its cell"}, "values": {"sites": {"Zr": {"Vzz_1e21_V_per_m2": 1.37, "asymmetry": 0.0, "isotope": "91Zr", "quadrupole_coupling_size_MHz": 5.82, "highest_NQR_line_MHz": 1.75}, "Ni1": {"Vzz_1e21_V_per_m2": -3.24, "asymmetry": 0.0, "isotope": "61Ni", "quadrupole_coupling_size_MHz": 12.7, "highest_NQR_line_MHz": 6.35}, "Ni2": {"Vzz_1e21_V_per_m2": 1.73, "asymmetry": 0.49, "isotope": "61Ni", "quadrupole_coupling_size_MHz": 6.76, "highest_NQR_line_MHz": 3.51}, "Sb": {"Vzz_1e21_V_per_m2": 1.07, "asymmetry": 0.0, "Vzz_axis": "along c", "isotope": "121Sb", "quadrupole_coupling_size_MHz": 14.0, "highest_NQR_line_MHz": 4.21}}}, "ground_state": {"method": "r²SCAN", "program": "our DFT code", "energy_above_hull_meV_per_atom": 145, "magnetic_order": "none"}, "notes_on_the_results": {"notes": ["By Löwdin's projections, Sb's p orbital along the axis of Vzz holds 1.22 electrons, and the two across it 1.26 each on average. These counts move charge from anions to cations, so they compare only between sites with like neighbours, and to about 0.03 electron. In our tests an imbalance of under 0.2 electron followed the gradient poorly.", "The gradient at Ni1 and Ni2 is less sure than the known error says. In our repeats of gradients over 0.3 × 10²¹ V/m² that passed our other checks, our DFT code's and VASP's sizes differed by over a quarter at 17 of 48 sites of Ni and 12 of 44 of Ir, against 4% of all others.", "At Zr, Ni1 and Ni2, a coarser mesh of k-points may change the gradient by up to a quarter, or by 0.04 × 10²¹ V/m² where it is small."]}, "run_times": {"this_property": ["Our DFT code, r²SCAN single point with electric field gradients (7 atoms, 3,872 k-points): 18 s on 16 vCPUs (AMD EPYC).", "Our DFT code, r²SCAN single point with electric field gradients (7 atoms, 1,728 k-points): 26 s on 4 vCPUs (AMD EPYC).", "Our DFT code, r²SCAN single point (7 atoms, 968 k-points): 22 s on 4 vCPUs (AMD EPYC).", "Together these used 8.0 vCPU-minutes."]}}